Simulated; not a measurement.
{"formula": "Rb3Ni2Cl8", "space_group": "C2", "property": "magnetic ground state among collinear orders", "method": {"name": "r²SCAN+U+rVV10 (U = 2.4 eV on Ni)", "program": "dft", "known_error": "On oxides and halides with a U in our tests, it told rightly whether a magnet has a net moment or is an antiferromagnet in 158 of 184, missed measured ordered moments by 0.3 μB on average, and gave an order to 10 of 11 that really have none. Its competing phases and elements may have used any of our builds. Put on one zero, their energies agreed within 0.13 meV per atom in nine of ten, but about one magnetic run in fifty ended in another state."}, "notes": ["The moments are spins alone, and a site's is that within a sphere whose radius is about 0.4 of its atom's shortest bond.", "A label such as Cl3 counts that element's sites, in the structure's order.", "With a U, an order of the d orbitals can distort a crystal far more than it really does."], "caution": "Some of these results are doubtful; see the notes after them.", "values": {"magnetic_order": "antiferromagnetic", "kind_of_order_is_decided_in_this_method": false, "net_moment_μB_per_formula_unit": 0.0, "site_moments_μB": {"Ni": [1.75, -1.75], "Cl3": [0.11, -0.11], "Cl1": [0.11, -0.11], "Cl2": [0.14, -0.14], "Cl4": [0.14, -0.14]}, "list_of_orders": [{"order": "the ground state's order (spins opposed in all of the Ni–Ni pairs at 4.95 Å, none at 5.60 Å and none at 5.62 Å)", "energy_meV_per_magnetic_atom": -0.4}, {"order": "parallel spins", "energy_meV_per_magnetic_atom": 0}, {"order": "spins opposed in none of the Ni–Ni pairs at 4.95 Å, all at 5.60 Å and all at 5.62 Å", "energy_meV_per_magnetic_atom": 1.0}, {"order": "spins opposed in all of the Ni–Ni pairs at 4.95 Å, all at 5.60 Å and all at 5.62 Å", "energy_meV_per_magnetic_atom": 1.0}]}, "structure": {"cell": {"a": 11.893, "b": 7.05, "c": 9.732, "beta": 114.5}, "sites": [["Rb", "2a", 0, 0, 0], ["Rb", "4c", 0.2051, 0.0437, 0.624], ["Ni", "4c", 0.0948, 0.5463, 0.7793], ["Cl", "4c", 0.0218, 0.7988, 0.3187], ["Cl", "4c", 0.0271, 0.2944, 0.2861], ["Cl", "4c", 0.1935, 0.6194, 0.0206], ["Cl", "4c", 0.2309, 0.5402, 0.6806]], "relaxed_in": "r²SCAN+U+rVV10 (U = 2.4 eV on Ni)", "starting_structure": "a calculated one from the Alexandria database"}, "ground_state": {"method": "r²SCAN+U+rVV10", "program": "dft", "energy_above_hull_meV_per_atom": 130}, "notes_on_the_results": {"notes": ["By their coarse meshes of k-points, the list's energies can be several meV off.", "The crystal's relaxation began in space group R-3m with 13 atoms in the primitive cell, and didn't keep that symmetry.", "The magnetic order is undecided, since the lowest states are too close to rank with confidence. One of them has a net moment of 5.0 μB per formula unit, and the values are for another. Spins are opposed in all of the Ni–Ni pairs at 4.95 Å and in none at 5.60 Å. The spins form (001) layers 3.9 to 4.9 Å apart, two up and two down.", "This is the lowest state found from 11 collinear starts. The list's distances and energies, per Ni, are from rougher runs with fewer k-points, on the structure relaxed from parallel spins. With the full k-points, and relaxed only where that promised a gain, this state lies 0.4 meV per Ni below parallel spins. Relaxing this order promised next to no gain, so its structure is the one to which the parallel start relaxed. The list leaves out further states, from +2.7 up.", "The electrons with a U may settle in several states, and this is the lowest that a search found in this cell. The orbitals with a U have less symmetry than the starting structure, and the atoms were free to follow. A run that starts from free atoms' orbitals, with high parallel spins, ends instead in another metallic state. That lies 34 meV per atom above the lowest state that a search of the orbitals finds, with both on a starting guess that a learned potential had relaxed and DFT hadn't.", "The ground state's Fermi level lies about 0.3 eV below a gap of about 1.7 eV, with 2 holes between them for every 26 atoms.", "The crystal comes out as a metal with its U, which suits insulators: a U favours moments, and an order of charges or orbitals that would open a gap can be missed."]}}